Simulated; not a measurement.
{"formula": "Cd2SeS", "space_group": "P3m1", "property": "Bader charges", "method": {"name": "r²SCAN+rVV10, with Bader's analysis of the density", "program": "our DFT code", "known_error": "In our tests on over 100 crystals, our DFT code's and VASP's mean charges of an element differed by 0.01 e in the median, and by about 0.3 e at most, in perchlorates, where our DFT code's match a calculation with all the electrons."}, "notes": ["Sites are numbered by element in the order of the structure's list, and are given only where an element's atoms differ by 0.05 e or more.", "A Bader charge is not an oxidation state: in a salt it's usually smaller, and in an alloy it also counts how the atoms share the space.", "Our own script averages the atoms' charges, and gives any maximum of the density on a bond between two like atoms of a non-metal or metalloid to those atoms.", "The remaining notes are on the crystal's structure and ground state.", "The gap in r²SCAN+rVV10 is typically 20 to 30% too narrow, by our tests."], "structure": {"cell": {"a": 4.227, "c": 6.896}, "sites": [["Cd", "1a", 0, 0, 0], ["Cd", "1b", "1/3", "2/3", 0.4787], ["Se", "1a", 0, 0, 0.6162], ["S", "1b", "1/3", "2/3", 0.111]], "relaxed_in": "r²SCAN+rVV10", "starting_structure": "a calculated one from the Materials Project"}, "values": {"mean_charges_e": {"Cd": 0.88, "Se": -0.82, "S": -0.94}, "charges_of_unlike_sites_e": {"Cd1": 0.92, "Cd2": 0.84}, "mean_basin_volumes_Å3": {"Cd": 21.3, "Se": 33.7, "S": 30.5}}, "ground_state": {"method": "r²SCAN+rVV10", "program": "our DFT code", "energy_above_hull_meV_per_atom": 7, "magnetic_order": "none"}, "run_times": {"this_property": ["Our DFT code, r²SCAN+rVV10 single point with Bader charges (4 atoms, 450 k-points): 9 s on 4 vCPUs (AMD EPYC)."]}}